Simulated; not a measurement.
{"formula": "CuFeCr4Se8", "space_group": "F-43m", "property": "phonon spectrum", "method": {"name": "harmonic phonons by finite displacements in r²SCAN", "program": "The DFT code for the forces and phonopy 4.13 for the interpolation, with our own scripts for the force constants and sums", "known_error": "In our tests on crystals that r²SCAN makes magnetic metals, the highest optical frequency at Γ, without any longitudinal shift, was typically 4% from the measured one and at worst 19% (12 crystals), but it gave a stable ferromagnet (hcp Co) a large imaginary mode in two programs."}, "notes": ["The force constants are from frozen waves at 3 distinct wavevectors, on a superlattice that is at least 14 Å across.", "The electrons are smeared by 0.15 eV, which weakens any anomaly that comes from the Fermi surface.", "The sums over the modes are given whether or not the crystal survives to each temperature, and leave out anharmonicity, thermal expansion, the electrons' part and the spins' part.", "The forces are those of its calculated ferrimagnetic order at 0 K.", "The k-points can move a metal's low modes far: in our tests a denser mesh raised one by half in one metal, and made a large imaginary one real in another.", "An instability that the Fermi surface causes between the calculated wavevectors could be missed, as could a weak one to a uniform strain.", "The Debye temperature is that of a Debye spectrum with the same mean frequency, and can lie far from the usual one, which rests on the sound waves.", "The dispersion's lines are in the reciprocal axes of the conventional cell, and run from Γ up to the wave that doubles the primitive cell. A point with * is interpolated, which is least sure for the lowest branches, and can make a real mode imaginary.", "The remaining notes are on the crystal's structure and ground state.", "r²SCAN's large moments can open a gap in a chalcogenide or pnictide of Fe, Co or Ni that is really a metal, as FeSe is, though a real gap may also be over twice as wide.", "r²SCAN can choose the wrong magnetic order, or give one to a crystal that really has none."], "caution": "Some of these results are doubtful; see the notes after them.", "values": {"has_imaginary_modes": false, "highest_frequency_cm-1": 285, "optical_frequencies_at_gamma_cm-1": [97, 97, 97, 100, 100, 100, 112, 112, 112, 139, 139, 139, 145, 145, 148, 148, 170, 170, 170, 193, 193, 193, 202, 227, 232, 232, 232, 232, 232, 245, 245, 245, 253, 253, 253, 277, 277, 277, 285], "frequencies_at_zone_boundary_cm-1": {"L": [54, 54, 76, 76, 89, 99, 99, 107, 119, 120, 125, 125, 130, 136, 136, 146, 146, 147, 155, 155, 167, 167, 183, 190, 190, 203, 215, 229, 233, 233, 241, 241, 248, 248, 250, 250, 257, 264, 264, 270, 277, 283], "X": [69, 69, 75, 75, 104, 104, 104, 105, 117, 120, 120, 122, 127, 136, 144, 145, 145, 147, 150, 152, 165, 165, 183, 189, 189, 194, 217, 232, 232, 238, 238, 245, 245, 251, 255, 255, 257, 260, 263, 263, 270, 275]}, "dispersion_cm-1": {"(ζ, 0, 0)": {"ζ = 0": [0, 0, 0, 97, 97, 97, 100, 100, 100, 112, 112, 112, 139, 139, 139, 145, 145, 148, 148, 170, 170, 170, 193, 193, 193, 202, 227, 232, 232, 232, 232, 232, 245, 245, 245, 253, 253, 253, 277, 277, 277, 285], "ζ = 1/2*": [41, 41, 70, 90, 90, 100, 100, 101, 104, 112, 116, 116, 133, 144, 145, 145, 145, 149, 153, 163, 166, 166, 187, 191, 191, 201, 219, 231, 233, 235, 235, 236, 245, 245, 253, 253, 254, 259, 272, 272, 274, 281], "ζ = 1": [69, 69, 75, 75, 104, 104, 104, 105, 117, 120, 120, 122, 127, 136, 144, 145, 145, 147, 150, 152, 165, 165, 183, 189, 189, 194, 217, 232, 232, 238, 238, 245, 245, 251, 255, 255, 257, 260, 263, 263, 270, 275]}, "(ζ, ζ, 0)": {"ζ = 0": [0, 0, 0, 97, 97, 97, 100, 100, 100, 112, 112, 112, 139, 139, 139, 145, 145, 148, 148, 170, 170, 170, 193, 193, 193, 202, 227, 232, 232, 232, 232, 232, 245, 245, 245, 253, 253, 253, 277, 277, 277, 285], "ζ = 1/2*": [51, 59, 79, 87, 92, 96, 101, 103, 108, 111, 112, 132, 135, 141, 146, 146, 148, 148, 153, 154, 159, 168, 186, 189, 190, 201, 216, 230, 233, 234, 240, 240, 247, 248, 249, 254, 256, 263, 266, 268, 277, 278], "ζ = 1": [69, 69, 75, 75, 104, 104, 104, 105, 117, 120, 120, 122, 127, 136, 144, 145, 145, 147, 150, 152, 165, 165, 183, 189, 189, 194, 217, 232, 232, 238, 238, 245, 245, 251, 255, 255, 257, 260, 263, 263, 270, 275]}, "(ζ, ζ, ζ)": {"ζ = 0": [0, 0, 0, 97, 97, 97, 100, 100, 100, 112, 112, 112, 139, 139, 139, 145, 145, 148, 148, 170, 170, 170, 193, 193, 193, 202, 227, 232, 232, 232, 232, 232, 245, 245, 245, 253, 253, 253, 277, 277, 277, 285], "ζ = 1/4*": [33, 33, 66, 90, 90, 93, 100, 100, 105, 115, 115, 117, 140, 140, 143, 145, 145, 151, 151, 158, 169, 169, 188, 192, 192, 203, 219, 231, 232, 232, 236, 236, 245, 245, 252, 252, 253, 261, 271, 271, 279, 283], "ζ = 1/2": [54, 54, 76, 76, 89, 99, 99, 107, 119, 120, 125, 125, 130, 136, 136, 146, 146, 147, 155, 155, 167, 167, 183, 190, 190, 203, 215, 229, 233, 233, 241, 241, 248, 248, 250, 250, 257, 264, 264, 270, 277, 283]}}, "density_of_states": {"bin_width_cm-1": 20, "percent_of_modes": [0, 1, 2, 4, 8, 10, 7, 15, 5, 8, 3, 10, 15, 10, 1]}, "mean_frequency_cm-1": 176, "mean_frequency_by_element_cm-1": {"Cu": 130, "Fe": 195, "Cr": 218, "Se": 158}, "debye_temperature_of_the_mean_frequency_K": 337, "widest_gap_cm-1": 13, "branch_groups": [{"branches": 22, "range_cm-1": [0, 170], "kinetic_energy_percent": {"Se": 72, "Cr": 12, "Cu": 10}}, {"branches": 4, "range_cm-1": [183, 203], "kinetic_energy_percent": {"Se": 73, "Cu": 14, "Cr": 12}}, {"branches": 16, "range_cm-1": [215, 285], "kinetic_energy_percent": {"Cr": 56, "Se": 32, "Fe": 11}}], "zero_point_energy_meV_per_atom": 32.7, "vibrational_free_energy_meV_per_atom": {"50 K": 32, "100 K": 29, "200 K": 11, "298 K": -17, "600 K": -146, "1000 K": -377}, "vibrational_entropy_J_per_K_mol_atoms": {"50 K": 2.8, "100 K": 10.1, "200 K": 23.1, "298 K": 32.1, "600 K": 48.9, "1000 K": 61.5}, "isochoric_heat_capacity_J_per_K_mol_atoms": {"50 K": 6.2, "100 K": 15.1, "200 K": 21.6, "298 K": 23.3, "600 K": 24.5, "1000 K": 24.8}, "isochoric_specific_heat_at_298_K_J_per_g_K": 0.34, "mean_on_site_force_constant_N_per_m": {"Cu": 70, "Fe": 141, "Cr": 158, "Se": 132}, "rms_displacement_along_one_axis_at_298_K_Å": {"Cu": 0.102, "Fe": 0.086, "Cr": 0.082, "Se": 0.084}, "rms_displacement_along_one_axis_at_0_K_Å": {"Cu": 0.048, "Fe": 0.044, "Cr": 0.043, "Se": 0.04}}, "structure": {"cell": {"a": 10.448}, "sites": [["Cu", "4a", 0, 0, 0], ["Fe", "4c", 0.25, 0.25, 0.25], ["Cr", "16e", 0.6271, 0.6271, 0.6271], ["Se", "16e", 0.3826, 0.3826, 0.3826], ["Se", "16e", 0.8671, 0.8671, 0.8671]], "relaxed_in": "r²SCAN", "starting_structure": "a calculated one from the Materials Project"}, "ground_state": {"method": "r²SCAN", "program": "dft", "energy_above_hull_meV_per_atom": 0, "magnetic_order": "ferrimagnetic"}, "notes_on_the_results": {"notes": ["The zone's boundary is listed only where a wave doubles the cell. The softest mode there has 68% of its kinetic energy on Se and 23% on Cr, and moves the atoms mostly across the wavevector.", "It's calculated as a metal, without LO–TO splitting, so if the real crystal has a gap, the top of each band of modes may be too low."]}, "run_times": {"this_property": ["r²SCAN single point (14 atoms, 128 k-points, spin-polarised): 41 s on 4 vCPUs (AMD EPYC).", "r²SCAN single point, 24 runs (spin-polarised): from 45 s (14 atoms, 128 k-points) to 2.0 min (28 atoms, 64 k-points) on 16 vCPUs (AMD EPYC), summing to 36 min.", "phonopy, phonon spectrum and thermal properties from given force constants (14 atoms): 2 s on 4 vCPUs (AMD EPYC).", "phonopy, phonon density of states from given force constants (14 atoms): 2 s on 4 vCPUs (AMD EPYC).", "phonopy, phonon dispersion from given force constants (14 atoms): 2 s on 4 vCPUs (AMD EPYC).", "Together these used 9.8 vCPU-hours."]}}